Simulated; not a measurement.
{"formula": "NaNpO2(CO3)", "space_group": "Pmn2_1", "property": "magnetic ground state among collinear orders", "method": {"name": "r²SCAN", "program": "dft", "known_error": "On compounds of Ce, Yb and the actinides in our tests, it told rightly whether a magnet has a net moment or is an antiferromagnet in 29 of 41, and gave moments to 30 of 43 that have no magnetic order."}, "notes": ["The moments are spins alone, and a site's is that within a sphere whose radius is about 0.4 of its atom's shortest bond.", "A label such as O2 counts that element's sites, in the structure's order.", "The values with spin–orbit coupling rest on a further run, with no atom moved and the spins started along c. All the others leave it out.", "A partly filled 5f shell has several states in r²SCAN, and a calculation can end in one that is up to 0.1 eV per atom above the lowest, with another gap and another ranking of the magnetic orders.", "The moments on neptunium are the spins alone, without the orbital moment, which opposes the spin and is usually as large or larger. The real moments on neptunium, and their order, may be quite different, or they may vanish.", "r²SCAN puts the filled 5f levels of neptunium too high and the empty ones too low, so the real gap may be much wider than r²SCAN's, as it was by 1.5 to 2 eV in our tests of three dioxides."], "caution": "Some of these results are doubtful; see the notes after them.", "structure": {"cell": {"a": 4.89, "b": 4.385, "c": 10.602}, "sites": [["Na", "2a", 0, 0.2786, 0], ["Np", "2a", 0, 0.7662, 0.2551], ["C", "2a", 0, 0.85, 0.7518], ["O", "2a", 0, 0.1387, 0.7801], ["O", "2a", 0, 0.742, 0.4267], ["O", "2a", 0, 0.7802, 0.0819], ["O", "4b", 0.2322, 0.723, 0.7382]], "relaxed_in": "r²SCAN", "starting_structure": "a calculated one from the Materials Project"}, "values": {"magnetic_order": "ferromagnetic", "kind_of_order_is_decided_in_this_method": false, "net_moment_μB_per_formula_unit": 2.0, "magnetisation_T": 0.21, "site_moments_μB": {"Np": 1.56, "O2": -0.08, "O3": -0.08}, "with_spin_orbit": {"sizes_of_spin_moments_μB": {"Np": 1.49}, "net_spin_moment_μB_per_formula_unit": 1.93}, "without_it_on_the_same_k_points": {"sizes_of_spin_moments_μB": {"Np": 1.56}, "net_spin_moment_μB_per_formula_unit": 2.0}, "list_of_orders": [{"order": "spins opposed in none of the Np–Np pairs at 4.38 Å, none at 4.89 Å and all at 6.19 Å", "energy_meV_per_magnetic_atom": -0.1}, {"order": "spins opposed in all of the Np–Np pairs at 4.38 Å, none at 4.89 Å and all at 6.19 Å", "energy_meV_per_magnetic_atom": -0.1}, {"order": "spins opposed in none of the Np–Np pairs at 4.38 Å, none at 4.89 Å and half at 6.19 Å", "energy_meV_per_magnetic_atom": 0.0}, {"order": "spins opposed in all of the Np–Np pairs at 4.38 Å, none at 4.89 Å and half at 6.19 Å", "energy_meV_per_magnetic_atom": 0.0}, {"order": "parallel spins", "energy_meV_per_magnetic_atom": 0}]}, "ground_state": {"method": "r²SCAN", "program": "dft", "energy_above_hull_meV_per_atom": 0}, "notes_on_the_results": {"notes": ["By their coarse meshes of k-points, the list's energies can be several meV off.", "The lowest orders that were compared lie within 1 meV per magnetic atom of each other, so in this method the crystal would order only below about 10 K, if at all, unless other pairs of spins couple more strongly.", "The magnetic order is undecided, since the lowest states are too close to rank with confidence. One of them has opposed spins and no net moment, and the values are for another.", "No state is clearly lower than this one, of those found from nine collinear starts. The list's distances and energies, per Np, are from rougher runs with fewer k-points, on the structure relaxed from parallel spins. With the full k-points, and relaxed only where that promised a gain, the best other state lies 0.1 meV per Np lower. That is so slight that parallel spins are shown by convention. In the rougher runs, an opposed order at −0.1 meV per Np has a gap in r²SCAN that is 0.12 eV wider than parallel spins'. The list leaves out further states, from 0.0 up."]}}